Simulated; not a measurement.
{"formula": "GaVO4", "space_group": "C2/m", "property": "pair of antisites", "of": {"defect": "Ga and V on each other's sites", "charge": 0}, "method": {"name": "r²SCAN supercell, relaxed in a fixed cell", "program": "dft", "known_error": "It wasn't checked against measurement; in our tests larger cells changed it by up to 0.52 eV, and may change it by more where the two atoms aren't neighbours or leave their sites."}, "notes": ["Two nearby atoms of unlike elements, from among Ga and V, were exchanged in a supercell of 108 atoms that repeats every 10.8 Å, and all atoms were relaxed in the fixed cell.", "Only the neutral defect was calculated, though in a crystal with a gap a charged one may cost less.", "The remaining notes are on the crystal's structure and ground state.", "In our tests on thirteen oxides of pentavalent V, the gap in r²SCAN was from 13% narrower than the measured one to 30% wider, and more often wider."], "values": {"energy_to_exchange_two_nearby_atoms_eV": 1.42}, "structure": {"cell": {"a": 12.028, "b": 3.615, "c": 6.548, "beta": 107.58}, "sites": [["Ga", "4i", 0.1991, 0, 0.3076], ["V", "4i", 0.0996, 0, 0.7348], ["O", "4i", 0.0488, 0, 0.3491], ["O", "4i", 0.1366, 0, 0.9978], ["O", "4i", 0.2557, 0, 0.6515], ["O", "4i", 0.3712, 0, 0.3046]], "relaxed_in": "r²SCAN", "starting_structure": "a calculated one from the Alexandria database"}, "ground_state": {"method": "r²SCAN", "program": "dft", "energy_above_hull_meV_per_atom": 24, "magnetic_order": "none"}, "notes_on_the_results": {"notes": ["The cheapest pair is Ga–V (3.52 Å), whose exchange takes 1.42 eV.", "The mean distance to the atoms that were nearest to each site goes from 1.94 to 1.83 Å with V on Ga's site (5 O, which end at 1.67 to 2.08 Å) and from 1.67 to 1.87 Å with Ga on V's site (2 O, which end at 1.77 to 1.96 Å).", "The crystal's gap in r²SCAN is 2.57 eV, and the swap leaves 4.0 electrons in it, about 0.8 eV above the valence band, and 2.0 empty states in it, about 2.1 eV above the valence band. Further empty levels lie down to about 0.1 eV under the conduction band.", "A learned potential (PET-OMat) gave DFT its first guesses. It also pushed the atoms around this pair to look for other minima, and the lowest that it reached in that way led DFT to the same energy as another starting structure. Also relaxed: Ga–V (3.10 Å), 0.64 eV higher; Ga–V (3.36 Å) from a pushed guess, 0.67 eV higher; Ga–V (3.36 Å) from its first guess, 0.72 eV higher.", "The remaining notes are on the crystal's structure and ground state.", "The crystal lies 24 meV per atom above another structure of this formula, one built by analogy with a form of InVO₄, in space group Cmcm."]}, "run_times": {"this_property": ["The learned potential PET-OMat, relaxations of a supercell with an antisite pair (108 atoms, 3 defect positions): 2.8 min on 16 vCPUs (Intel Xeon).", "r²SCAN relaxation in a fixed cell, 7 runs (108 atoms, 6 k-points): from 37 s (8 steps) to 89 s (10 steps) on 16 vCPUs (AMD EPYC), summing to 6.8 min.", "r²SCAN single point, 13 runs (108 atoms): from 33 s (16 k-points) to 65 s (6 k-points, spin-polarised) on 16 vCPUs (AMD EPYC), summing to 9.9 min.", "r²SCAN single point, 2 runs (12 atoms): 9 s (144 k-points) and 10 s (54 k-points) on 4 vCPUs (AMD EPYC).", "Together these used 5.2 vCPU-hours.", "Its runs, timed or not, include those on the perfect crystal."]}}